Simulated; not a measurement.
{"formula": "Ca2Co2Sn2C", "space_group": "C2/m", "property": "magnetic ground state among collinear orders", "method": {"name": "r²SCAN", "program": "dft", "known_error": "On metals of V to Ni other than oxides and halides in our tests, it told rightly whether a magnet has a net moment or is an antiferromagnet in 82 of 96, made strong magnets' net moments 14% too large on average, and gave moments to 13 of 22 that have no magnetic order. Its competing phases and elements may have used any of our builds. Put on one zero, their energies agreed within 0.13 meV per atom in nine of ten, but about one magnetic run in fifty ended in another state."}, "notes": ["The moments are spins alone, and a site's is that within a sphere whose radius is about 0.4 of its atom's shortest bond.", "The values with spin–orbit coupling rest on a further run, with no atom moved and the spins started along c. All the others leave it out.", "r²SCAN puts the magnetic metals Cr, Fe and Co too low in energy beside many of their compounds, so one that has been made can seem unstable, most of all where that element is among its competing phases.", "Plain r²SCAN's moments in the antiferromagnetic metals that we tested were about right where the measured ones are large, but 1 to 2 μB too high where those are about 2 μB or less. Plain r²SCAN also gives moments, small or large, to many metals that have no magnetic order."], "caution": "Some of these results are doubtful; see the notes after them.", "structure": {"cell": {"a": 11.328, "b": 4.249, "c": 7.278, "beta": 129.07}, "sites": [["Ca", "4i", 0.4466, 0, 0.1726], ["Co", "4i", 0.1802, 0, 0.2688], ["Sn", "4i", 0.1678, 0, 0.6097], ["C", "2a", 0, 0, 0]], "relaxed_in": "r²SCAN", "starting_structure": "a calculated one from the Alexandria database"}, "values": {"magnetic_order": "antiferromagnetic", "kind_of_order_is_decided_in_this_method": true, "net_moment_μB_per_formula_unit": 0.0, "site_moments_μB": {"Co": [0.7, -0.7]}, "with_spin_orbit": {"sizes_of_spin_moments_μB": {"Co": 0.68}}, "without_it_on_the_same_k_points": {"sizes_of_spin_moments_μB": {"Co": 0.68}}, "list_of_orders": [{"order": "the ground state's order (spins opposed in none of the Co–Co pairs at 3.41 Å, all at 3.44 Å, all at 5.47 Å and none at 5.49 Å)", "energy_meV_per_magnetic_atom": -16.5}, {"order": "spins opposed in half of the Co–Co pairs at 3.41 Å, all at 3.44 Å, none at 5.47 Å and half at 5.49 Å", "energy_meV_per_magnetic_atom": -2.7}, {"order": "parallel spins (0.4 μB on Co)", "energy_meV_per_magnetic_atom": 0}, {"order": "spins opposed in none of the Co–Co pairs at 3.41 Å, none at 3.44 Å, none at 5.47 Å and all at 5.49 Å (0.3 μB on Co)", "energy_meV_per_magnetic_atom": 2.4}, {"order": "spins opposed in all of the Co–Co pairs at 3.41 Å, all at 3.44 Å, all at 5.47 Å and all at 5.49 Å (0.4 μB on Co)", "energy_meV_per_magnetic_atom": 6.8}]}, "ground_state": {"method": "r²SCAN", "program": "dft", "energy_above_hull_meV_per_atom": 147}, "notes_on_the_results": {"notes": ["By their coarse meshes of k-points, the list's energies can be several meV off.", "Spins are parallel out to 3.41 Å, and opposed in all of the Co–Co pairs at 3.44 Å and in none at 4.25 Å. The spins form alternating (011) layers, 1.7 Å apart.", "This is the lowest state found from 20 collinear starts. The list's distances and energies, per Co, are from rougher runs with fewer k-points, on one structure close to the final one. With the two compared states relaxed and with the full k-points, this state lies 16.6 meV per Co below the state without moments."]}}